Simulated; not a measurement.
{"formula": "AgPbPuCl6", "space_group": "P4_2nm", "property": "Bader charges", "method": {"name": "r²SCAN+U (U = 1 eV on Pu), with Bader's analysis of the density", "program": "our DFT code", "known_error": "In our tests on over 100 crystals, our DFT code's and VASP's mean charges of an element differed by 0.01 e in the median, and by about 0.3 e at most, in perchlorates, where our DFT code's match a calculation with all the electrons."}, "notes": ["A Bader charge is not an oxidation state: in a salt it's usually smaller, and in an alloy it also counts how the atoms share the space.", "Our own script averages the atoms' charges, and gives any maximum of the density on a bond between two like atoms of a non-metal or metalloid to those atoms.", "The values leave out spin–orbit coupling.", "The remaining notes are on the crystal's structure and ground state.", "With spin–orbit coupling a gap in r²SCAN+U is usually too narrow, so it needn't be nearer the real one than the gap without.", "r²SCAN+U can choose the wrong magnetic order, or give one to a crystal that really has none."], "caution": "The crystal's structure or ground state is in some doubt; see the notes after the results.", "structure": {"cell": {"a": 6.522, "c": 12.792}, "sites": [["Ag", "2a", 0, 0, 0], ["Pb", "2a", 0, 0, 0.3321], ["Pu", "2a", 0, 0, 0.6652], ["Cl", "4c", 0.1884, 0.1884, 0.8326], ["Cl", "4c", 0.1995, 0.1995, 0.5063], ["Cl", "4c", 0.2037, 0.2037, 0.1585]], "relaxed_in": "r²SCAN+U (U = 1 eV on Pu)", "starting_structure": "a calculated one from the Alexandria database"}, "values": {"mean_charges_e": {"Ag": 0.66, "Pb": 1.37, "Pu": 2.08, "Cl": -0.68}, "mean_basin_volumes_Å3": {"Ag": 20.2, "Pb": 24.6, "Pu": 20.9, "Cl": 33.7}}, "ground_state": {"method": "r²SCAN+U", "program": "our DFT code", "energy_above_hull_meV_per_atom": 40, "magnetic_order": "ferromagnetic", "kind_of_order_is_decided_in_this_method": false}, "notes_on_the_results": {"notes": ["The remaining notes are on the crystal's structure and ground state.", "The ground state's moments on plutonium are the spins alone, without the orbital moments that spin–orbit coupling brings. The real moments on plutonium, and their order, may be quite different, or they may vanish.", "The magnetic order is undecided, since the lowest states are too close to rank with confidence."]}, "run_times": {"this_property": ["Our DFT code, r²SCAN+U single point with Bader charges (18 atoms, 64 k-points, spin-polarised): 5.0 min on 4 vCPUs (Intel Xeon)."]}}